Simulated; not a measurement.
{"compound": "Cu(C7H10)(C5F7O2)", "formula": "C12H10CuF7O2", "g_per_mol": 382.7, "ligands_with_charges_guessed_from_their_bond_lengths": {"C7H10": "C=C(C)C#CCC, bound by 2 C", "C5F7O2": "O=C(C(F)=C([O-])C(F)(F)F)C(F)(F)F, bound by 2 O"}, "crystal": "The start is a measured structure (at 223 K, Chen et al., 2001, doi:10.1021/cm0012318; COD 4000088). As it's used here, it's in P2_1/c and is made of molecules, with 4 C12H10CuF7O2 in a primitive cell.", "method": "Plane-wave PAW DFT in VASP 6.6.1, at 520 eV, without spin–orbit coupling. rev-vdW-DF2 relaxed the crystal, with its cell and in its starting symmetry unless a mode at Γ proved clearly unstable, and the free molecule. r²SCAN-D4, r²SCAN+rVV10 and, in all but the dearest crystals, PBE0-D4 are single points on those structures. The compound is taken to stay this crystal and to evaporate whole: melting, other crystal forms, the loss of a ligand and decomposition weren't calculated, so a value doesn't show that it can be sublimed. Each molecule is in a cube that keeps it over 9 Å from its images, with a dipole correction. The crystal's k-mesh is 2×2×1 for its energies, in a primitive cell of 7.1×9.8×20.3 Å, and repeats over at least 10.5 Å for its relaxation. PBE0's exact exchange is cut off at 7 Å in both phases. No larger or smaller molecule was tried in the vapour. Every method shares rev-vdW-DF2's harmonic vibrations. The crystal has no thermal expansion or disorder, which overstates the entropy of sublimation and the pressure. The gas is ideal, with one conformer and any mirror image. Above its melting point the real pressure is the liquid's, which is lower. The vibrations come from finite differences, of 0.015 Å in the gas and 0.015 Å in the crystal, in a cell of 256 atoms at one k-point, with Phonopy and no dipole–dipole correction. Imaginary modes count as real, and none as under 8 cm⁻¹. By our own approximation, each group that can turn has a weak further spring, so that its entropy tends to a free rotor's and doesn't grow without limit.", "known_errors": ["In a check against measurements, rev-vdW-DF2 met our marks for enthalpies and temperatures, but missed our mark for changes between like compounds. They're mostly halides, carbonyls, cyclopentadienyls and β-diketonates, with no amide or alkoxide. Some vibrations, single points and gases' shapes were redone after its first scores.", "On 69 measured crystals the enthalpy's mean error was 13% in rev-vdW-DF2, 13% in r²SCAN-D4, 19% in r²SCAN+rVV10 and 11% in PBE0-D4, with biases of +8%, +3%, +17% and +3%. Part of that is the measurements', as two of one compound differ by 13% on average, in the 39 that have several. In rev-vdW-DF2 the change between 92 like pairs was off by 14 kJ/mol (81% of its mean size), with the right sign in 40 of the 53 changes of 10 kJ/mol or more.", "On 29, the kelvins at which a measured pressure is reached were off by 8%, 12%, 8% and 12%, in that order of methods, and the pressures by a mean 1.0, 1.6, 1.0 and 1.7 powers of ten. For the 16 metal-organics, hypothetical packings included, log10 of the calculated pressure over the measured one averaged +1.2, +1.9, +0.1 and +2.4, and 9 M(acac)3's entropies of sublimation were 12 to 20% too high, which r²SCAN+rVV10's high enthalpies offset.", "Hypothetical packings were off by 24% in 25 enthalpies and 15% in 6 temperatures, in rev-vdW-DF2. The worst temperature, ZrBr4's, was off by -44%.", "A second DFT program, our DFT code, repeated 44 early crystals' static energies on the same structures. It differed by a mean 1.5% in r²SCAN+rVV10, but was always lower in rev-vdW-DF2: by 4 to 7% for compounds with carbon, and by up to 18% for halides.", "In small crystals, 680 eV (six tested) or finer grids (five) moved the static energies by 0.6% at most. Another 3 Å on the least vacuum and the mesh's least repeat (eleven) moved them by up to 0.3%, or 2% in SbI3. A larger cell for the vibrations moved six crystals' entropies by up to 1.6%, and their lowest optical modes by up to 7%, but in 39 whose first cell had forces of over 0.04 eV/Å it moved the entropy by up to 6%, and in 17 of those a low mode by 10 to 58%. ", "For a random 30 early molecules of over 35 atoms, a longer search of the gas's shapes, from another seed, gained at most 0.6 kJ/mol (0.3% of the static energy). "], "spin": {"net_unpaired_electrons": "0", "about": "No other spin of the crystal's own molecule was calculated."}, "sublimation": [{"change": "Cu(C7H10)(C5F7O2), crystal → Cu(C7H10)(C5F7O2), gas", "static_energy_kJ_per_mol": {"rev-vdW-DF2": 112.5, "r²SCAN-D4": 110.0, "r²SCAN+rVV10": 127.4, "PBE0-D4": 102.7, "range": "24.7 kJ/mol, 22% of their mean size"}, "enthalpy_at_298_K_kJ_per_mol": {"rev-vdW-DF2": 107.6, "r²SCAN-D4": 105.0, "r²SCAN+rVV10": 122.4, "PBE0-D4": 97.7, "range": "24.7 kJ/mol, 23% of their mean size"}, "entropy_at_298_K_and_1_bar_J_per_mol_K": 249, "zero_point_change_kJ_per_mol": -3.6}], "vapour_pressure_over_the_crystal": {"°C": [25, 75, 125], "log10_Pa": {"r²SCAN-D4": [-0.4, 2.2, 4.2], "r²SCAN+rVV10": [-3.5, -0.4, 1.9], "PBE0-D4": [3.3, 5.1]}, "K_at_which_it_is_133_Pa_(1_Torr)": {"rev-vdW-DF2": 354, "r²SCAN-D4": 346, "r²SCAN+rVV10": 404, "PBE0-D4": 322, "range": "82 K, 23% of their mean size"}}, "parts_of_the_first_static_energy_kJ_per_mol": {"parting_the_rigid_molecules_in_rev-vdW-DF2": 115.1, "their_relaxing_in_the_gas_in_rev-vdW-DF2": -2.6, "the_D4_term_of_r²SCAN-D4": 63.3, "the_D4_term_of_PBE0-D4": 109.5}, "in_rev-vdW-DF2": {"mean_bonds_Å": {"measured": {"Cu–O": 1.954, "Cu–C": 1.954}, "relaxed_crystal": {"Cu–O": 1.953, "Cu–C": 1.95}, "gas": {"Cu–O": 1.942, "Cu–C": 1.942}}, "crystal": {"density_g_per_cm3": 1.808, "short_contacts_between_molecules_Å": {"F···H": 2.33, "F···C": 3.13, "C···C": 3.44, "Cu···Cu": 3.85}, "lowest_optical_modes_at_Γ_cm-1": "7i 12 15 15 18 21 30 30 32 33 35 41", "space_group": "P2_1/c", "hall_symbol": "-P 2ybc", "cell_Å_and_degrees": [7.1, 20.325, 11.633, 90.0, 123.119, 90.0], "fractional_sites": "Cu 0.3172 0.0141 0.0846; F 0.3463 0.8032 0.2315; F 0.2818 0.7754 0.9697; F 0.9804 0.7798 0.9789; F 0.9884 0.8332 0.8180; F 0.7208 0.8469 0.4692; F 0.4165 0.8671 0.4691; F 0.6677 0.9448 0.5260; O 0.1864 0.9319 0.9851; O 0.4440 0.9766 0.2671; C 0.0767 0.0472 0.7374; C 0.3318 0.8669 0.1872; C 0.1620 0.0986 0.8245; C 0.2140 0.8772 0.0452; C 0.4384 0.9158 0.2884; C 0.2753 0.0901 0.9709; C 0.3869 0.1077 0.0952; C 0.1455 0.1689 0.7777; C 0.1139 0.8159 0.9520; C 0.5624 0.8936 0.4400; C 0.7445 0.1181 0.3297; C 0.5173 0.1481 0.2197; H 0.0878 0.9971 0.7744; H 0.9923 0.0545 0.6268; H 0.0703 0.1709 0.6665; H 0.3122 0.1926 0.8304; H 0.0415 0.1985 0.8021; H 0.8351 0.1527 0.4158; H 0.7200 0.0716 0.3682; H 0.8491 0.1086 0.2886; H 0.4156 0.1566 0.2637; H 0.5416 0.1966 0.1869"}, "gas": {"Cu(C7H10)(C5F7O2)": {"search": "The learned potential OrbMol-v2 relaxed 32 shaken starts, with any groups turned, and no other isomer tried. DFT relaxed the shape that it has in the crystal's start, and the potential's lowest. They ended within 0.3 kJ/mol.", "ligand_atoms_at_bonding_distance": "Cu has 2 C and 2 O", "dipole_D": 6.22, "symmetry_within_0.3_Å": {"symmetry_number": 1, "is_chiral": true}, "lowest_modes_cm-1": "23 27 37 39 43 44 46 65 92 108 114 116", "structure_Å": "Cu 1.062 -0.096 -0.849; F -2.348 0.162 2.204; F -3.362 2.052 0.353; F -2.014 2.912 1.871; F -1.731 3.389 -0.251; F -2.226 -2.621 2.084; F -0.814 -1.796 3.560; F -0.138 -3.289 2.102; O -0.236 1.290 -0.451; O 0.424 -1.329 0.510; C 1.617 2.530 -3.052; C -1.325 0.087 1.296; C 2.423 1.458 -3.159; C -1.126 1.190 0.451; C -0.561 -1.090 1.277; C 2.291 0.311 -2.296; C 2.566 -0.831 -1.835; C 3.529 1.353 -4.181; C -2.070 2.403 0.609; C -0.939 -2.214 2.269; C 2.206 -3.318 -1.836; C 3.187 -2.152 -1.638; H 0.826 2.579 -2.304; H 1.741 3.382 -3.722; H 3.571 2.256 -4.804; H 3.374 0.480 -4.835; H 4.505 1.220 -3.687; H 2.729 -4.276 -1.707; H 1.390 -3.265 -1.102; H 1.769 -3.294 -2.845; H 3.616 -2.201 -0.623; H 4.032 -2.236 -2.344"}}}, "run_times": ["r²SCAN single point on a molecule, to choose its spin, in VASP (32 atoms): 69 s on 16 vCPUs (AMD EPYC).", "rev-vdW-DF2 relaxation of a crystal and its cell in VASP (128 atoms): 2,498 s on 16 vCPUs (AMD EPYC).", "rev-vdW-DF2 force constants of a crystal by finite differences in VASP, 14 runs (256 atoms): 2,559 to 5,768 s each on 32 vCPUs (AMD EPYC, Intel Xeon).", "phonons and free energies from the force constants, in Phonopy (128 atoms): 5 s on 4 vCPUs (Intel Xeon).", "single points on a crystal, up to r²SCAN+rVV10, in VASP (128 atoms): 1,139 s on 16 vCPUs (AMD EPYC).", "single points on a crystal, up to PBE0, in VASP (128 atoms): 6,455 s on 32 vCPUs (AMD EPYC).", "rev-vdW-DF2 single point on a molecule in its crystal's shape, in VASP (32 atoms): 138 s on 16 vCPUs (AMD EPYC).", "a search of a molecule's shapes, with the learned potential OrbMol-v2 (32 atoms): 91 s on 8 vCPUs (AMD EPYC).", "rev-vdW-DF2 relaxation of a molecule in VASP, 2 runs (32 atoms): 1,783 to 2,389 s each on 16 vCPUs (AMD EPYC, Intel Xeon).", "rev-vdW-DF2 force constants of a molecule by finite differences in VASP, 4 runs (32 atoms): 2,662 to 3,734 s each on 16 vCPUs (AMD EPYC, Intel Xeon).", "single points on a molecule, up to r²SCAN+rVV10, in VASP (32 atoms): 452 s on 16 vCPUs (AMD EPYC).", "single points on a molecule, up to PBE0, in VASP (32 atoms): 352 s on 16 vCPUs (Intel Xeon)."]}